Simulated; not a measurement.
{"formula": "Rb2Ag(BF4)F2", "space_group": "P1", "property": "effective masses", "method": {"name": "r²SCAN without spin–orbit coupling or phonons, as the bare bands' conductivity masses, averaged over each edge's carriers at 300 K", "program": "The DFT code and BoltzTraP2 26.3.1", "known_error": "We have no test on bands as narrow as its holes', whose masses depend strongly on the functional, and whose real carriers often hop as small polarons, while in our tests the electrons' masses of 12 semiconductors were 8% off HSE06's."}, "notes": ["A carrier's mass is the harmonic mean over directions.", "The distance to the next band is the least at one k-point, among the states within 0.1 eV of the edge.", "Values are capped at 50 mₑ. A heavier mass is only rough, and the interpolation's noise can make it far too light.", "Coordinates of k are in the reciprocal axes of the conventional cell.", "The remaining notes are on the crystal's structure and ground state.", "r²SCAN puts Cu's and Ag's filled d levels too high, so such a compound's gap is typically 1 to 2 eV too narrow, and can close."], "structure": {"cell": {"a": 5.088, "b": 5.557, "c": 6.906, "alpha": 68.96, "beta": 70.57, "gamma": 89.61}, "sites": [["Rb", "1a", 0, 0, 0], ["Rb", "1a", 0.4793, 0.4479, 0.084], ["Ag", "1a", 0.2331, 0.7228, 0.5442], ["B", "1a", 0.6849, 0.1836, 0.5708], ["F", "1a", 0.0725, 0.5506, 0.8935], ["F", "1a", 0.4137, 0.8956, 0.1947], ["F", "1a", 0.4147, 0.2157, 0.5578], ["F", "1a", 0.6882, 0.9243, 0.6996], ["F", "1a", 0.7457, 0.3442, 0.6708], ["F", "1a", 0.8809, 0.25, 0.3562]], "relaxed_in": "r²SCAN", "starting_structure": "a calculated one from the Alexandria database"}, "values": {"electron_mass_mₑ": 0.76, "electron_masses_by_direction_mₑ": {"at 3° from the normal to the ab plane": 0.7, "at 12° from b": 0.79, "at 13° from a": 0.8}, "electron_density_of_states_mass_mₑ": 0.75, "effective_density_of_conduction_states_at_300_K_per_cm3": 1.6e+19, "conduction_bottom_at": "Γ", "distance_to_the_next_conduction_band_eV": 3.58, "hole_mass_mₑ": 17, "hole_masses_by_direction_mₑ": {"along b": 7.6, "along a": 24, "normal to the ab plane": "over 50"}, "hole_density_of_states_mass_mₑ": 20, "effective_density_of_valence_states_at_300_K_per_cm3": 2.3e+21, "valence_top_at": "zone-boundary point k = (0.5, 0.5, 0.5)", "distance_to_the_next_valence_band_eV": 0.67}, "ground_state": {"method": "r²SCAN", "program": "dft", "energy_above_hull_meV_per_atom": 34, "magnetic_order": "none"}, "notes_on_the_results": {"notes": ["Holes, whose edge lies at the zone-boundary point k = (0.5, 0.5, 0.5): 7.58 mₑ along b, 23.5 along a and 420 normal to the ab plane, with a harmonic mean of 17.0. Their density-of-states mass, with all bands and valleys, is 20.4 mₑ. At the edge's own wavevector, the next band lies 0.82 eV lower. Among the states within 0.1 eV of the edge, that vertical distance falls to about 0.67 eV."]}, "run_times": {"this_property": ["r²SCAN single point with band energies, 5 runs (10 atoms, 60 k-points): from 13 s (bands at 320 k-points) to 19 s (bands at 300 k-points) on 16 vCPUs (Intel Xeon), summing to 80 s.", "r²SCAN single point with band energies (10 atoms, 60 k-points, bands at 1 k-point): 6 s on 4 vCPUs (AMD EPYC).", "BoltzTraP2, band interpolation and Boltzmann transport (10 atoms, 2 bands, 672 irreducible k-points): 12 s on 4 vCPUs (AMD EPYC).", "Together these used 23 vCPU-minutes."]}}